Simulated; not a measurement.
{"formula": "Ba2TmNbO6", "space_group": "Fm-3m", "property": "surface energy and band edges", "of": {"face": "(1 1 1)", "termination": "half a plane of Tm, with BaO3 at 1.26 Å beneath it as cut"}, "method": {"name": "r²SCAN on a slab, with HSE06 for the band edges that are marked so", "program": "our DFT code", "known_error": "In our tests on ten faces, ionisation energies were on average 0.4 eV off in HSE06 and 0.8 in r²SCAN, and up to 1.1 and 1.7 too low (MgO), and seven faces' affinities 0.3 and 0.4 eV off on average, and up to 0.9 and 1.2; the surface energy is untested."}, "notes": ["The band edges are the crystal's own, and leave out the face's states in the gap.", "The cut leaves half of one plane on each side, and a face that ends in a whole plane can have very different values.", "The cut breaks 19.7 Ba–O (2.97 Å) and 9.8 Tm–O (2.20 Å) bonds per nm², for the two new faces together.", "The band edges leave out the 4f levels of Tm, which may really lie in the gap and set the ionisation energy or the affinity.", "The slab is bare and stoichiometric. A learned potential (PET-OMat) chose its cut and starting positions, from which r²SCAN relaxed it, with its middle held. A reconstruction may have been missed.", "The remaining notes are on the crystal's structure and ground state.", "Tm is calculated as trivalent, with its 4f electrons held in the core, so their moment and levels are left out. Its PAW file is pslibrary's, regenerated with an added f projector that was set by agreement with VASP.", "Tm's empty 4f level may really lie below the conduction band, and narrow the gap.", "The gap in r²SCAN is usually too narrow, unless a real 4f level lies inside it."], "caution": "Some of these results are doubtful; see the notes after them.", "values": {"surface_energy_J_per_m2": 1.65, "ionisation_energy_eV": 3.25, "electron_affinity_eV": -0.28, "ionisation_energy_hse06_eV": 3.84, "electron_affinity_hse06_eV": -0.66, "gap_at_face_eV": 2.02, "empty_surface_states_below_conduction_bottom_eV": 1.51, "tensile_surface_stress_averaged_over_directions_N_per_m": 0.0, "outer_atoms_move_out_from_slab_middle_A": {"Tm": -0.2}}, "structure": {"cell": {"a": 8.396}, "sites": [["Ba", "8c", 0.25, 0.25, 0.25], ["Tm", "4a", 0, 0, 0], ["Nb", "4b", 0.5, 0.5, 0.5], ["O", "24e", 0.2622, 0, 0]], "relaxed_in": "r²SCAN", "starting_structure": "a calculated one from the Materials Project", "slab": {"atoms": 100, "thickness_A": 24.2, "surface_cell": {"a": 5.94, "b": 10.28, "gamma": 90.0}}}, "ground_state": {"method": "r²SCAN", "program": "our DFT code", "energy_above_hull_meV_per_atom": 0, "magnetic_order_without_4f_moments": "none"}, "notes_on_the_results": {"notes": ["The lowest of the face's empty states lies only 1.24 eV under the vacuum level, and so may reach well outside the face."]}, "run_times": {"this_property": ["The learned potential PET-OMat, first guess at the structure, which DFT may not use (10 atoms): 13 s on 4 vCPUs (Intel Xeon).", "The learned potential PET-OMat, screening and relaxations of candidate slabs, 3 runs (at most 128 atoms): from 80 s (1 face) to 7.4 min (7 faces) on 16 vCPUs, summing to 10 min.", "Our DFT code, r²SCAN single point, 6 runs (cell with vacuum): from 21 s (50 atoms, 16 k-points) to 89 s (100 atoms, 8 k-points) on 16 vCPUs (Intel Xeon), summing to 4.1 min.", "Our DFT code, r²SCAN single point, 7 runs: from 10 s (10 atoms, 96 k-points) to 73 s (40 atoms, 12 k-points, cell with vacuum) on 4 vCPUs (Intel Xeon), summing to 3.7 min.", "Our DFT code, r²SCAN relaxation in a fixed cell, 6 runs (cell with vacuum): from 15 s (50 atoms, 9 k-points, 6 steps) to 1.7 min (100 atoms, 6 k-points, 9 steps) on 16 vCPUs, summing to 5.3 min.", "Our DFT code, r²SCAN single point with band energies, 3 runs (cell with vacuum): from 44 s (50 atoms, 16 k-points, bands at 17 k-points) to 2.3 min (100 atoms, 8 k-points, bands at 18 k-points) on 16 vCPUs (Intel Xeon), summing to 4.5 min.", "Our DFT code, r²SCAN single point with band energies (10 atoms, 4×4×4 k-mesh, bands at 1 k-point): 9 s on 4 vCPUs (Intel Xeon).", "Our DFT code, HSE06 single point, 4 runs: from 16 s (10 atoms, 4×4×4 k-mesh) to 46 min (60 atoms, 6 k-points, cell with vacuum) on 16 vCPUs, summing to 62 min.", "Together these used 23 vCPU-hours.", "These runs were for 3 cuts of its faces together."]}}